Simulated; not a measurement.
{"formula": "Na2Ga2GeS6", "space_group": "Fdd2", "property": "Seebeck coefficient against doping and temperature", "of": {"carriers": "holes"}, "method": {"name": "Boltzmann equation at a constant relaxation time, on r²SCAN's bands with spin–orbit coupling", "program": "The DFT code and BoltzTraP2 26.3.1", "known_error": "In our only tests with gaps over 1 eV in r²SCAN, on three oxides and TiCoSb, whose gaps reach 2.2 eV, it fell short of all 14 measured coefficients, typically by a third. Our checks add no k-points between the lines that a note describes, so a value can occasionally be off by several times what they show, above all where many bands cross near an edge, as in a supercell."}, "notes": ["Each mass is that of one parabolic band with as many holes and the same conductivity or Seebeck coefficient.", "The values without an axis are for grains of all orientations side by side.", "While one sign of carrier conducts, the coefficient depends on how the relaxation time changes with energy, and not on its length. The second set of values has scattering in proportion to the density of states, which in doped crystals missed measurements by more, nearly always falling short, and sometimes had the wrong sign.", "Doping only moves the Fermi level in the static crystal's bands, which is crude at 10²¹ per cm³. Phonon drag and polarons are left out, and whether the crystal can be so doped or so heated isn't calculated.", "The remaining notes are on the crystal's structure and ground state.", "The gap in r²SCAN is typically 20 to 30% too narrow, by our tests."], "caution": "Some of these results are doubtful; see the notes after them.", "structure": {"cell": {"a": 12.588, "b": 22.667, "c": 7.322}, "sites": [["Na", "16b", 0.0834, 0.2049, 0], ["Ga", "16b", 0.1092, 0.1171, 0.538], ["Ge", "8a", 0, 0, 0.2536], ["S", "16b", 0.0502, 0.4251, 0.5806], ["S", "16b", 0.0643, 0.3612, 0.0689], ["S", "16b", 0.1109, 0.2735, 0.6763]], "relaxed_in": "r²SCAN", "starting_structure": "a measured one from the Crystallography Open Database"}, "values": {"net_doping_per_cm3": [1e+18, 1e+19, 1e+20, 1e+21], "seebeck_coefficient_microvolt_per_K": {"300 K": [568, 374, 204, 110], "600 K": [741, 543, 348, 175], "900 K": [805, 606, 409, 219]}, "seebeck_coefficient_with_scattering_by_density_of_states_microvolt_per_K": {"300 K": [479, 283, 102, -41], "600 K": [628, 430, 234, 53], "900 K": [701, 503, 305, 116]}, "seebeck_coefficient_by_axis_microvolt_per_K": {"a": {"300 K": [564, 369, 196, 92], "600 K": [728, 530, 336, 163], "900 K": [799, 601, 404, 216]}, "b": {"300 K": [628, 434, 268, 155], "600 K": [781, 583, 387, null], "900 K": [null, null, null, null]}, "c": {"300 K": [538, 342, 169, 78], "600 K": [713, 515, 321, 157], "900 K": [790, 591, 394, 210]}}, "conductivity_over_relaxation_time_1e18_per_ohm_m_s": {"300 K": [0.013, 0.13, 1.0, 4.9], "600 K": [0.0044, 0.044, 0.43, 3.2], "900 K": [0.0028, 0.028, 0.28, 2.4]}, "conductivity_over_relaxation_time_by_axis_1e18_per_ohm_m_s": {"a": {"300 K": [0.02, 0.19, 1.6, 6.7], "600 K": [0.0061, 0.06, 0.58, 4.2], "900 K": [0.0037, 0.037, 0.36, 3.1]}, "b": {"300 K": [0.0077, 0.076, 0.69, 5.0], "600 K": [0.0041, 0.041, 0.4, null], "900 K": [null, null, null, null]}, "c": {"300 K": [0.012, 0.12, 0.9, 3.0], "600 K": [0.0032, 0.032, 0.3, 2.0], "900 K": [0.0018, 0.018, 0.18, 1.5]}}, "fermi_level_below_the_valence_band_top_eV": {"300 K": [-0.11, -0.05, 0.02, 0.1], "600 K": [-0.32, -0.2, -0.08, 0.05], "900 K": [-0.56, -0.38, -0.2, -0.01]}, "conductivity_mass_in_electron_masses": {"300 K": [2.1, 2.2, 2.7, 5.7], "600 K": [6.3, 6.4, 6.6, 8.7], "900 K": [10, 10, 10, 12]}, "seebeck_mass_in_electron_masses": {"300 K": [1.8, 1.8, 2.1, 4.0], "600 K": [3.4, 3.4, 3.5, 3.9], "900 K": [3.7, 3.7, 3.7, 3.8]}, "highest_power_factor_over_relaxation_time_1e10_W_per_m_K2_s": {"300 K": 6.0, "600 K": 9.9, "900 K": 12}, "doping_at_that_power_factor_per_cm3": {"300 K": 9e+20, "600 K": 1e+21, "900 K": 1e+21}, "seebeck_coefficient_at_that_power_factor_microvolt_per_K": {"300 K": 115, "600 K": 175, "900 K": 219}, "gap_of_these_bands_eV": 3.25}, "ground_state": {"method": "r²SCAN", "program": "dft", "energy_above_hull_meV_per_atom": 0, "magnetic_order": "none"}, "notes_on_the_results": {"notes": ["The bands have a gap of 3.25 eV, against a gap of 3.25 eV without spin–orbit coupling.", "Within 0.3 eV of their top, the valence bands have maxima at Γ (one valley), at the zone-boundary point k = (1, 0, 0) (one valley, shared by 2 bands, 0.10 eV lower), at the zone-boundary point k = (0, 1, 0) (one valley, in one spin–orbit branch, 0.11 eV lower), at Γ (one valley, 0.12 eV lower) and further off at other points. Here k is in the reciprocal axes of the conventional cell. Valleys with a barrier of under 15 meV between them count as one. Where the coupling parts the spins, a valley that is named for a point may lie beside it. Where two bands cross, the interpolation can make the crossing look like a valley.", "The sums count the calculated bands' states within 1.2 eV of the band edges, with BoltzTraP2's limit on the Fermi function's argument (fd._FD_XMAX) set to 60. For the second set, our script finds the mean squared velocity at each energy in bins of 0.005 meV, on up to eight randomly shifted k-meshes.", "BoltzTraP2 interpolated the bands from 111 k-points that symmetry leaves distinct, and misses further points near the edges by about 4 meV. The crystal's lattice planes lie up to 11.3 Å apart, so each k-point near a band edge was put on a line of 12 across the zone, at right angles to those planes. As a check, the sums were repeated with lines of half as many, and with a Fourier series that is smoother from one line to the next, each time with other random shifts. That changes the given tables of Seebeck coefficients and conductivities by 5% or less, with a coefficient's size taken as at least 86 μV/K and at most 500. Any that it changes by over 5%, or doesn't give, is null, as is an axis's coefficient wherever its conductivity is. So is any mass or power factor that rests on one, or itself changes by over 10%, or whose best doping isn't settled.", "The highest power factor is sought among the dopings of 10¹⁷ to 10²¹ per cm³ that give the coefficient the carriers' own sign, and leave the Fermi level within 0.5 eV of the gap. At 600 and 900 K it is still rising at one of those limits."]}, "run_times": {"this_property": ["r²SCAN+SOC single point with band energies, 3 runs (22 atoms, 21 k-points): from 29 s (bands at 9 k-points) to 91 s (bands at 46 k-points) on 16 vCPUs (Intel Xeon), summing to 2.7 min.", "r²SCAN+SOC single point with band energies (22 atoms, 21 k-points, bands at 76 k-points): 2.4 min on 16 vCPUs (Intel Xeon).", "BoltzTraP2, band interpolation and Boltzmann transport, 3 runs (22 atoms, 36 bands): from 25 s to 40 s (both of those: 111 irreducible k-points) on 4 vCPUs (AMD EPYC), summing to 1.7 min.", "BoltzTraP2, band interpolation and search for valleys (22 atoms, 36 bands, 41 irreducible k-points): 2 s on 4 vCPUs (AMD EPYC).", "Together these used 88 vCPU-minutes."]}}